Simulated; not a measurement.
{"formula": "C7H2NBr3", "space_group": "P2_1/m", "property": "relaxed structure and formation energy", "method": {"name": "r²SCAN+rVV10", "program": "dft", "known_error": "On molecular and organic crystals with hydrogen in our tests, none with a Hubbard U, it put 14 formation energies 0.1 eV per atom below their measured enthalpies, and made volumes 5% too small, on average. Its competing phases and elements may have used any of our builds. Put on one zero, their energies agreed within 0.13 meV per atom in nine of ten, but about one magnetic run in fifty ended in another state."}, "notes": ["A learned potential took the relaxation's first steps, and DFT finished it. No distortion of lower symmetry was looked for, except any that an order of spins or orbitals brings, so the crystal may be unstable against one.", "The hull is built from a list of measured and predicted phases of these elements, in the same method. Most of those were relaxed by a learned potential and then loosely by DFT, which in a few left the potential's cell as it was.", "The cohesive energy is relative to free atoms, and not to free molecules.", "An organic compound can lie far above the hull and still keep, since its bonds change only over high barriers.", "A label such as C1 counts that element's sites, in the structure's order.", "The formation energy is relative to graphite, H₂ molecules, N₂ molecules and solid Br₂.", "Our list of phases has no other structure of this formula, so none was compared.", "In a crystal of molecules, the gap in r²SCAN+rVV10 was typically 35 to 45% narrower than by G₀W₀ in our tests."], "values": {"formation_energy_eV_per_atom": 0.183, "energy_above_hull_meV_per_atom": 328, "cohesive_energy_eV_per_atom": 5.04, "band_gap_eV": 3.22, "gap_is_direct": false, "least_direct_gap_eV": 3.33, "density_g_per_cm3": 2.71, "volume_Å3_per_atom": 16.04, "magnetic_order": "none", "dimensions_of_bonding": 0, "is_polar": false, "nearest_neighbours_Å": {"C–H": 1.08, "C–N": 1.16, "C–C": 1.38, "C–Br": 1.88}, "neighbours": {"C1": "3 C (2 at 1.41 and 1 at 1.42 Å)", "C2": "1 N at 1.16 Å and 1 C at 1.42 Å (N–C–C 180°)", "C3 and C4": "2 C at 1.38 to 1.41 Å (121 to 122° apart) and 1 Br at 1.88 to 1.89 Å", "C5": "1 H at 1.08 Å and 2 C at 1.38 and 1.39 Å (C–C–C 118°)", "H": "1 C at 1.08 Å", "N": "1 C at 1.16 Å", "Br1 and Br2": "1 C at 1.88 to 1.89 Å"}, "lowest_mixture_of_other_formulas": [{"formula": "C", "share_of_atoms": 0.538}, {"formula": "NH4Br3", "space_group": "Pnma", "share_of_atoms": 0.308, "formation_energy_eV_per_atom": -0.467, "structure_is_by_analogy": true}, {"formula": "Br2", "share_of_atoms": 0.115}, {"formula": "N2", "space_group": "P4_2/mnm", "share_of_atoms": 0.038, "formation_energy_eV_per_atom": -0.047, "structure_is_from": "the Materials Project"}], "energy_above_that_mixture_meV_per_atom": 328}, "measured": ["Measured at 173 K: a = 4.874 Å, b = 10.247 Å, c = 8.683 Å and β = 94.97° (Britton et al., Acta Crystallographica E, 2016; COD 2241462). The relaxed volume is 3.5% smaller. In the measured cell, the relaxed fractional coordinates put every atom but H within 0.04 Å of its measured place, and every H within 0.16 Å. A measured place of H is often rough, above all where it was found with X-rays, which hardly see H and put it too near the atom that it is bonded to.", "Measured: volume 16.62 Å³/atom (173 K, diffraction)."], "structure": {"cell": {"a": 4.834, "b": 10.15, "c": 8.522, "beta": 94.28}, "sites": [["C", "2e", 0.1165, 0.25, 0.3063], ["C", "2e", 0.3416, 0.25, 0.4227], ["C", "2e", 0.6771, 0.25, 0.0778], ["C", "4f", 0.0047, 0.1311, 0.2456], ["C", "4f", 0.2156, 0.6301, 0.8679], ["H", "4f", 0.2978, 0.5375, 0.9137], ["N", "2e", 0.5262, 0.25, 0.5172], ["Br", "2e", 0.3813, 0.25, 0.9202], ["Br", "4f", 0.1675, 0.5294, 0.3137]], "relaxed_in": "r²SCAN+rVV10", "before_relaxation": {"source": "a measured one from the Crystallography Open Database", "space_group": "P2_1/m", "cell": {"a": 4.874, "b": 10.247, "c": 8.683, "beta": 94.97}, "sites": [["C", "2e", 0.1172, 0.25, 0.304], ["C", "2e", 0.3477, 0.25, 0.4201], ["C", "2e", 0.68, 0.25, 0.0776], ["C", "4f", 0.0068, 0.1324, 0.2441], ["C", "4f", 0.2107, 0.6313, 0.8688], ["H", "4f", 0.2842, 0.5512, 0.9091], ["N", "2e", 0.5263, 0.25, 0.5147], ["Br", "2e", 0.3868, 0.25, 0.9218], ["Br", "4f", 0.1664, 0.5268, 0.3132]]}}, "notes_on_the_results": {"notes": ["The strongest bonds, judged by their lengths, form separate C₇H₂NBr₃ groups, and the shortest contact between those is H–H at 2.48 Å. Between atoms other than H it is N–Br at 2.99 Å.", "No moments survive from a start with parallel spins.", "The band gap is indirect, from the zone-boundary point k = (0.5, 0, −0.5) to the zone-boundary point k = (0.5, 0, 0). The least direct gap lies at the zone-boundary point k = (0.5, 0, −0.5). Here k is in the reciprocal axes of the conventional cell."]}, "run_times": {"relaxation_and_ground_state": ["The learned potential PET-MAD, first guess at the structure, which DFT may not use (26 atoms): 24 s on 4 vCPUs (AMD EPYC).", "r²SCAN+rVV10 single point (26 atoms, 24 k-points, spin-polarised): 12 s on 16 vCPUs (Intel Xeon).", "r²SCAN+rVV10 relaxation, 3 runs (26 atoms): from 9 s (36 k-points, 2 steps) to 43 s (24 k-points, 11 steps) on 16 vCPUs (Intel Xeon), summing to 68 s.", "r²SCAN+rVV10 single point with band energies, 3 runs (26 atoms, 36 k-points): from 9 s (bands at 29 k-points) to 13 s (bands at 68 k-points) on 16 vCPUs (Intel Xeon), summing to 31 s.", "Together these used 31 vCPU-minutes."]}}